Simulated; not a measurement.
{"property": "binding energies and charge levels of a defect pair", "host": "bixbyite Y₂O₃", "formula": "Y2O3", "space_group": "Ia-3", "defect": "Al on a site of Y next to N on a site of O", "symbol": "Al_Y–N_O", "method": "The defects' values and the gaps are calculated by DFT, and not measured. The main ones are the hybrid HSE06's, with PBE0's and r²SCAN's beside them where those were obtained. The program is the DFT code (and for some runs version 0.2.0), a plane-wave PAW code, at 420 eV, with one mean-value k-point in each supercell. In every functional the cell is held at r²SCAN's lattice, and the host's sites and the distances between them are r²SCAN's. At each charge r²SCAN relaxed many starts in the small cell (sites, bonds made or broken, spins and random moves), and the best of those in the main cell. HSE06 then relaxed the best few at the charges that might be stable, with further starts where a carrier might settle on one atom. PBE0, whose gap is wider, relaxed HSE06's lowest states again. Charged cells have Kumagai and Oba's correction (Phys. Rev. B 89, 195205), by our own code, with the static permittivity. Band edges are the perfect crystal's in the same functional, a hybrid's from a coarse mesh plus r²SCAN's change to a fine one, and they aren't shifted to the measured gap. As a check of the size, r²SCAN's lowest structures were relaxed again in the large cell. There is no spin–orbit coupling, dispersion term or vibrational energy. Each run's spin is collinear and fixed. Open shells with no net spin were tried only on dangling bonds in a covalent crystal, or where some moments had turned over by themselves. Holes on separate anions were mostly tried only with parallel spins, so their net spin is undecided.", "known_error": "Against 60 measured levels of pairs, most of them in Si and none a deep one in an oxide, this method's HSE06 missed by 0.09 eV on average and by at most 0.42, so close levels or spins may be in the wrong order, and 14 of the 60 came out metastable or at or beyond a band's edge. Against 18 measured binding energies HSE06 missed by 0.21 eV on average and by at most 0.74, nearly always binding too strongly. Other functionals' values weren't checked against measurements. Levels in wide-gap oxides and nitrides are probably less sure, since they move with the share of exact exchange. The large cell moved about 95% of r²SCAN's levels and bindings by 0.09 eV or less, though it tends to move a layered host's further. Searching 61 defects again, with three times the random moves, found a lower state in HSE06 for 5 of them, by 0.2 to 0.5 eV, and at 7 of 183 stable charges.", "definitions": "The two parts are nearest neighbours of their kinds of site, and an interstitial lies beside its partner or on an atom beside it. A binding energy is the separate parts' energy less the pair's, so it's positive where they attract. At a fixed charge the parts share it in the cheapest way that their counted states allow, which may leave a hole (h⁺) or an electron (e⁻) to the crystal. At a given Fermi level each has its own stable charge, and electrons come and go at that level. A neutral defect is the lowest of its neutral state and its charged ones with their carriers given to the crystal, at the band's edge or self-trapped. Each charge has the lowest sites, shape and spin that were found for it, so a level may join states on unlike sites. Levels are thermodynamic. Stable charges, structures and unlabelled values are HSE06's. A level at or just beyond an edge is of a localised state, and may lie inside the real gap, above all where HSE06's is too narrow. Another functional's values are for the same charges, from its own valence band, and may lie outside its own gap. They're left out where no such state was obtained in it, or its lowest isn't counted. A state isn't counted if a carrier has over 30% of its weight spread on the far half of the atoms, so shallow, hydrogen-like levels are missing, and such a donor or acceptor shows as charged across the gap. Nor is one in which the host breaks down at an extreme charge, by joining its anions with more holes than the parts bring or by further atoms leaving their sites, though most that have a milder charge's shape do count, as do most pairs with v_O at +2. Such states weren't searched in full. A state's energy is its cell's less the perfect cell's, with its electrons exchanged at the valence band's top and no reservoir for its atoms. Its nearest atoms are in Å from its middle. An atom's moment is the spin in its share of the cell, which can be a neighbour's dangling bond's. A small v is a vacancy.", "notes_with_values_in_HSE06_unless_they_name_another_method": ["Some of these results are doubtful; see the notes after them."], "band_gap_eV": {"HSE06": 5.66, "PBE0": 6.38, "r2SCAN": 4.68}, "binding_energies": {"at_fixed_charge": [{"reaction": "Al_Y(0) + N_O(+4) → Al_Y–N_O(+4)", "binding_eV": {"HSE06": 2.18, "PBE0": 2.18, "r2SCAN": 2.01, "r2SCAN_in_the_large_cell": 1.93}}, {"reaction": "Al_Y(0) + N_O(+3) → Al_Y–N_O(+3)", "binding_eV": {"HSE06": 2.33, "PBE0": 2.33, "r2SCAN": 2.08, "r2SCAN_in_the_large_cell": 1.96}}, {"reaction": "Al_Y(0) + N_O(+2) → Al_Y–N_O(+2)", "binding_eV": {"HSE06": 1.67, "PBE0": 1.67, "r2SCAN": 1.63, "r2SCAN_in_the_large_cell": 1.56}}, {"reaction": "Al_Y(0) + N_O(0) → Al_Y–N_O(0)", "binding_eV": {"HSE06": 0.63, "PBE0": 0.63, "r2SCAN": 0.62, "r2SCAN_in_the_large_cell": 0.61}}, {"reaction": "Al_Y(0) + N_O(-1) → Al_Y–N_O(-1)", "binding_eV": {"HSE06": 0.28, "PBE0": 0.28, "r2SCAN": 0.27, "r2SCAN_in_the_large_cell": 0.27}}], "by_fermi_level_in_HSE06": [{"fermi_level": "the host's own trapped hole's", "reaction": "Al_Y(+2) + N_O(+4) + 2 e⁻ → Al_Y–N_O(+4)", "binding_eV": {"HSE06": 0.95}}, {"fermi_level": "mid-gap", "reaction": "Al_Y(0) + N_O(-1) → Al_Y–N_O(-1)", "binding_eV": {"HSE06": 0.28}}, {"fermi_level": "the conduction band's bottom", "reaction": "Al_Y(-1) + N_O(-1) → Al_Y–N_O(-1) + e⁻", "binding_eV": {"HSE06": -0.07}}], "between_neutral_defects_in_HSE06": {"binding_eV": {"HSE06": 0.63}, "with_their_carriers_in_the_crystal": []}, "further_apart_in_r2SCAN": {"charge": -1, "about": "Some pairings beyond nearest neighbours, on the nearest pair's kinds of site, each relaxed once at its spin, with no search. A negative energy means that it's bound more strongly.", "pairings": [{"sites_apart_Å": 4.0, "energy_above_the_nearest_pair_eV": {"r2SCAN": 0.26}}, {"sites_apart_Å": 4.22, "energy_above_the_nearest_pair_eV": {"r2SCAN": 0.21}}, {"sites_apart_Å": 4.47, "energy_above_the_nearest_pair_eV": {"r2SCAN": 0.22}}, {"sites_apart_Å": 4.49, "energy_above_the_nearest_pair_eV": {"r2SCAN": 0.22}}, {"sites_apart_Å": 4.5, "energy_above_the_nearest_pair_eV": {"r2SCAN": 0.25}}, {"sites_apart_Å": 4.51, "energy_above_the_nearest_pair_eV": {"r2SCAN": 0.22}}, {"sites_apart_Å": 4.97, "energy_above_the_nearest_pair_eV": {"r2SCAN": 0.19}}, {"sites_apart_Å": 5.23, "energy_above_the_nearest_pair_eV": {"r2SCAN": 0.3}}]}}, "stable_charges_in_HSE06": [4, 3, 2, 0, -1], "charge_transition_levels": [{"transition": "(+4/+3)", "above_valence_band_eV": {"HSE06": 1.21, "PBE0": 1.58, "r2SCAN": 0.36, "r2SCAN_in_the_large_cell": 0.42}, "below_conduction_band_in_HSE06_eV": 4.45}, {"transition": "(+3/+2)", "above_valence_band_eV": {"HSE06": 1.86, "PBE0": 2.23, "r2SCAN": 0.91, "r2SCAN_in_the_large_cell": 0.92}, "below_conduction_band_in_HSE06_eV": 3.8}, {"transition": "(+2/0)", "above_valence_band_eV": {"HSE06": 2.3, "PBE0": 2.67, "r2SCAN": 1.41, "r2SCAN_in_the_large_cell": 1.41}, "below_conduction_band_in_HSE06_eV": 3.36}, {"transition": "(0/-1)", "above_valence_band_eV": {"HSE06": 2.79, "PBE0": 3.18, "r2SCAN": 2.05, "r2SCAN_in_the_large_cell": 2.05}, "below_conduction_band_in_HSE06_eV": 2.87}], "levels_of_metastable_charges_between": [{"transition": "(+2/+1)", "above_valence_band_eV": {"HSE06": 2.58, "r2SCAN": 1.72}, "below_conduction_band_in_HSE06_eV": 3.08}, {"transition": "(+1/0)", "above_valence_band_eV": {"HSE06": 2.02, "r2SCAN": 1.11}, "below_conduction_band_in_HSE06_eV": 3.64}], "parts_alone": {"Al_Y": {"stable_charges_in_HSE06": [2, 1, 0, -1], "charge_transition_levels": [{"transition": "(+2/+1)", "above_valence_band_eV": {"HSE06": 0.62, "PBE0": 1.0, "r2SCAN": -0.03, "r2SCAN_in_the_large_cell": -0.04}, "below_conduction_band_in_HSE06_eV": 5.04}, {"transition": "(+1/0)", "above_valence_band_eV": {"HSE06": 0.87, "PBE0": 1.25, "r2SCAN": 0.23, "r2SCAN_in_the_large_cell": 0.23}, "below_conduction_band_in_HSE06_eV": 4.79}, {"transition": "(0/-1)", "above_valence_band_eV": {"HSE06": 5.31, "PBE0": 5.7, "r2SCAN": 4.52, "r2SCAN_in_the_large_cell": 4.51}, "below_conduction_band_in_HSE06_eV": 0.35}]}, "N_O": {"stable_charges_in_HSE06": [4, 2, 0, -1], "charge_transition_levels": [{"transition": "(+4/+2)", "above_valence_band_eV": {"HSE06": 1.28, "PBE0": 1.65, "r2SCAN": 0.44, "r2SCAN_in_the_large_cell": 0.49}, "below_conduction_band_in_HSE06_eV": 4.38}, {"transition": "(+2/0)", "above_valence_band_eV": {"HSE06": 1.78, "PBE0": 2.15, "r2SCAN": 0.91, "r2SCAN_in_the_large_cell": 0.94}, "below_conduction_band_in_HSE06_eV": 3.88}, {"transition": "(0/-1)", "above_valence_band_eV": {"HSE06": 2.44, "PBE0": 2.83, "r2SCAN": 1.71, "r2SCAN_in_the_large_cell": 1.71}, "below_conduction_band_in_HSE06_eV": 3.22}], "levels_of_metastable_charges_between": [{"transition": "(+4/+3)", "above_valence_band_eV": {"HSE06": 1.36, "PBE0": 1.73, "r2SCAN": 0.43, "r2SCAN_in_the_large_cell": 0.46}, "below_conduction_band_in_HSE06_eV": 4.3}, {"transition": "(+3/+2)", "above_valence_band_eV": {"HSE06": 1.2, "PBE0": 1.58, "r2SCAN": 0.45, "r2SCAN_in_the_large_cell": 0.52}, "below_conduction_band_in_HSE06_eV": 4.46}, {"transition": "(+2/+1)", "above_valence_band_eV": {"HSE06": 2.06, "PBE0": 2.45, "r2SCAN": 1.24, "r2SCAN_in_the_large_cell": 1.27}, "below_conduction_band_in_HSE06_eV": 3.6}, {"transition": "(+1/0)", "above_valence_band_eV": {"HSE06": 1.49, "PBE0": 1.86, "r2SCAN": 0.58, "r2SCAN_in_the_large_cell": 0.61}, "below_conduction_band_in_HSE06_eV": 4.17}]}}, "states": [{"method": "HSE06", "charge": 4, "stable_for_fermi_levels_eV": [0.0, 1.21], "net_spin_μB": 1, "structure": "One Al lies 0.87 Å from a 6-fold site of Y, with 3 O at 1.72 to 1.76 Å, 1 N at 1.92 Å and 1 Y at 2.97 Å. One N lies between the sites, with 2 O at 1.31 to 1.35 Å, 1 Al at 1.92 Å and 2 Y at 2.89 to 3.02 Å. A 4-fold site of O is empty, 2.86 Å from the Al and 2.15 Å from the N. Those two atoms are 1.92 Å apart. Its largest moments, in μB, are 0.54 on N, 0.24 on O and 0.15 on O.", "energy_eV": {"HSE06": 3494.775}, "of_which_Kumagai_Oba_correction_eV": 1.509, "nearest_atoms": ["Al -0.45 -0.49 1.30", "N -0.74 -0.22 -0.58", "O -1.09 -1.29 -1.25", "O -1.47 0.87 -0.90", "O 1.11 -1.18 1.59", "O -1.12 0.95 2.02", "O -1.58 -1.77 1.71", "Y 2.69 -0.41 -2.37", "Y 2.72 2.51 0.19", "Y -0.11 2.08 -2.43", "O 1.09 3.38 -1.11", "O 3.86 1.07 -1.15", "O 1.50 1.15 -3.53", "Y -2.95 -0.32 -2.44", "Y -0.05 -2.72 3.21", "Y -2.80 -0.34 3.20"], "next_state_found": {"method": "HSE06", "higher_by_eV": {"HSE06": 0.07}, "net_spin_μB": 1, "structure": "One Al lies 0.84 Å from a 6-fold site of Y, with 3 O at 1.74 to 1.75 Å and 1 N at 1.93 Å. One N lies between the sites, with 2 O at 1.32 to 1.34 Å, 1 Al at 1.93 Å and 1 Y at 2.89 Å. A 4-fold site of O is empty, 2.80 Å from the Al and 2.26 Å from the N. Those two atoms are 1.93 Å apart. Its largest moments, in μB, are 0.57 on N, 0.20 on O and 0.16 on O."}}, {"method": "HSE06", "charge": 3, "stable_for_fermi_levels_eV": [1.21, 1.86], "net_spin_μB": 0, "structure": "One Al lies 0.72 Å from a 6-fold site of Y, with 3 O at 1.76 to 1.78 Å and 1 N at 1.91 Å. One N lies between the sites, with 2 O at 1.46 to 1.47 Å, 1 Al at 1.91 Å and 2 Y at 2.65 to 2.88 Å. A 4-fold site of O is empty, 2.76 Å from the Al and 1.90 Å from the N. Those two atoms are 1.91 Å apart.", "energy_eV": {"HSE06": 3495.982}, "of_which_Kumagai_Oba_correction_eV": 0.752, "nearest_atoms": ["Al -0.53 -0.52 1.25", "N -0.60 -0.14 -0.62", "O -1.15 -1.39 -1.14", "O -1.63 0.90 -0.76", "O 1.02 -1.23 1.68", "O -1.18 0.89 2.11", "O -1.66 -1.79 1.78", "Y -0.20 1.92 -2.24", "Y 2.59 -0.46 -2.24", "Y 2.66 2.45 0.29", "O 1.04 3.33 -1.00", "O 3.81 1.02 -1.04", "O 1.44 1.09 -3.44", "Y -2.94 -0.39 -2.27", "Y -0.13 -2.73 3.28", "Y -2.85 -0.39 3.27"], "next_state_found": {"method": "HSE06", "higher_by_eV": {"HSE06": 0.12}, "net_spin_μB": 0, "structure": "One N lies between the sites, with 2 O at 1.45 to 1.47 Å, 1 Al at 1.90 Å and 2 Y at 2.65 to 2.86 Å. One Al lies 0.70 Å from a 6-fold site of Y, with 3 O at 1.77 to 1.78 Å and 1 N at 1.90 Å. A 4-fold site of O is empty, 1.95 Å from the N and 2.73 Å from the Al. Those two atoms are 1.90 Å apart."}}, {"method": "HSE06", "charge": 2, "stable_for_fermi_levels_eV": [1.86, 2.3], "net_spin_μB": 1, "structure": "One Al lies 0.60 Å from a 6-fold site of Y, with 3 O at 1.78 to 1.81 Å and 1 N at 1.92 Å. One N lies between the sites, with 1 O at 1.39 Å, 1 Al at 1.92 Å and 1 Y at 2.39 Å. A 4-fold site of O is empty, 2.82 Å from the Al and 1.42 Å from the N. Those two atoms are 1.92 Å apart. Its largest moments, in μB, are 0.76 on N and 0.18 on O.", "energy_eV": {"HSE06": 3497.84}, "of_which_Kumagai_Oba_correction_eV": 0.28, "nearest_atoms": ["Al 0.82 1.01 0.81", "N -0.39 -0.38 0.29", "O -0.82 -0.80 1.54", "O 1.86 1.74 -0.45", "O -0.17 2.00 1.95", "O 1.93 -0.11 1.70", "Y -2.09 -2.04 0.12", "Y 0.80 -2.39 -2.20", "Y -2.05 0.88 -2.15", "O -0.98 2.31 -0.88", "O -0.56 -3.45 -0.69", "O -3.30 -0.34 -0.68", "O 1.77 -0.64 -3.10"], "next_state_found": {"method": "HSE06", "higher_by_eV": {"HSE06": 0.02}, "net_spin_μB": 1, "structure": "One N lies between the sites, with 1 O at 1.38 Å, 1 Al at 1.93 Å and 1 Y at 3.02 Å. One Al lies 0.54 Å from a 6-fold site of Y, with 4 O at 1.86 to 2.00 Å and 1 N at 1.93 Å. A 4-fold site of O is empty, 1.44 Å from the N and 2.64 Å from the Al. Those two atoms are 1.93 Å apart. Its largest moments, in μB, are 0.74 on N and 0.20 on O."}}, {"method": "HSE06", "charge": 1, "stable_for_fermi_levels_eV": null, "net_spin_μB": 0, "structure": "One N lies between the sites, with 1 O at 1.60 Å, 1 Al at 1.87 Å and 3 Y at 2.33 to 2.96 Å. One Al lies 0.47 Å from a 6-fold site of Y, with 4 O at 1.82 to 2.37 Å and 1 N at 1.87 Å. A 4-fold site of O is empty, 1.08 Å from the N and 2.66 Å from the Al. Those two atoms are 1.87 Å apart.", "energy_eV": {"HSE06": 3500.416}, "of_which_Kumagai_Oba_correction_eV": 0.017}, {"method": "HSE06", "charge": 0, "stable_for_fermi_levels_eV": [2.3, 2.79], "net_spin_μB": 1, "structure": "One Al lies 0.33 Å from a 6-fold site of Y, with 3 O at 1.84 to 1.88 Å and 1 N at 1.95 Å. One N lies 0.54 Å from a 4-fold site of O, with 1 Al at 1.95 Å, 3 Y at 2.46 to 2.56 Å and 7 O at 2.83 to 3.17 Å. Those two atoms are 1.95 Å apart. Its largest moments, in μB, are 0.87 on N.", "energy_eV": {"HSE06": 3502.432}, "of_which_Kumagai_Oba_correction_eV": 0, "nearest_atoms": ["Al 0.40 0.58 0.67", "N -0.40 -0.58 -0.67", "O 1.59 -0.37 1.70", "O 1.55 1.55 -0.42", "O -0.49 1.73 1.87", "Y 0.46 -2.45 -2.02", "Y -2.21 0.62 -2.01", "Y -2.23 -2.10 0.30", "O -1.27 -1.11 1.98", "O -1.36 2.30 -0.91", "O -0.84 -3.67 -0.57", "O 1.56 -0.84 -3.11", "O -3.58 -0.51 -0.57"], "next_state_found": {"method": "HSE06", "higher_by_eV": {"HSE06": 0.25}, "net_spin_μB": 1, "structure": "One N lies 0.40 Å from a 4-fold site of O, with 1 Al at 2.00 Å, 3 Y at 2.45 to 2.52 Å and 6 O at 2.73 to 3.15 Å. One Al lies on a 6-fold site of Y, with 4 O at 1.88 to 2.06 Å and 1 N at 2.00 Å. Those two atoms are 2.00 Å apart. Its largest moments, in μB, are 0.87 on N."}}, {"method": "HSE06", "charge": -1, "stable_for_fermi_levels_eV": [2.79, 5.66], "net_spin_μB": 0, "structure": "One N lies 0.41 Å from a 4-fold site of O, with 1 Al at 1.92 Å and 3 Y at 2.32 to 2.37 Å. One Al lies on a 6-fold site of Y, with 3 O at 1.87 to 1.95 Å and 1 N at 1.92 Å. Those two atoms are 1.92 Å apart.", "energy_eV": {"HSE06": 3505.22}, "of_which_Kumagai_Oba_correction_eV": 0.212, "nearest_atoms": ["N -0.43 0.57 0.63", "Al 0.43 -0.57 -0.63", "O 1.65 -1.61 0.35", "O 1.64 0.34 -1.75", "O -0.43 -1.75 -1.92", "Y 0.50 2.29 1.88", "Y -2.03 -0.62 1.88", "Y -2.06 1.97 -0.38", "O -1.28 -2.39 0.83", "O -1.29 1.14 -2.22", "O -3.51 0.43 0.48", "O -0.75 3.65 0.48"], "next_state_found": {"method": "HSE06", "higher_by_eV": {"HSE06": 0.08}, "net_spin_μB": 0, "structure": "One Al lies 0.32 Å from a 6-fold site of Y, with 1 N at 1.86 Å and 3 O at 1.87 to 1.95 Å. One N lies on a 4-fold site of O, with 1 Al at 1.86 Å, 3 Y at 2.27 to 2.33 Å and 1 O at 2.93 Å. Those two atoms are 1.86 Å apart."}}], "search": {"charges_tried": [-5, -4, -3, -2, -1, 0, 1, 2, 3, 4, 5, 6, 7], "r2SCAN_relaxations_in_the_small_cell": 765, "r2SCAN_relaxations_in_the_main_cell": 117, "HSE06_relaxations": 63}, "host_crystal": {"lattice": "relaxed in r²SCAN", "primitive_cell_Å": ["5.3046 5.3046 5.3046", "5.3046 -5.3046 -5.3046", "-5.3046 5.3046 -5.3046"], "atoms_Å": ["Y 0.0000 0.0000 0.0000", "Y 0.0000 5.3046 0.0000", "Y 0.0000 0.0000 -5.3046", "Y 5.3046 0.0000 0.0000", "Y -2.3069 5.3046 -2.6523", "Y 7.6115 0.0000 -2.6523", "Y 2.3069 0.0000 -2.6523", "Y 2.9977 5.3046 -2.6523", "Y 2.6523 2.9977 0.0000", "Y 2.6523 2.3069 -5.3046", "Y 7.9569 2.3069 0.0000", "Y -2.6523 2.9977 -5.3046", "Y 0.0000 2.6523 -7.6115", "Y 5.3046 2.6523 2.3069", "Y 5.3046 2.6523 -2.9977", "Y 0.0000 2.6523 -2.3069", "O 1.0434 1.4936 -3.9266", "O 4.2612 3.8110 -1.3780", "O -1.0434 3.8110 -3.9266", "O 6.3480 1.4936 -1.3780", "O 1.0434 9.1156 -1.3780", "O 4.2612 -3.8110 -3.9266", "O -1.0434 6.7981 -1.3780", "O 6.3480 -1.4936 -3.9266", "O 1.3780 6.3480 -3.8110", "O 3.9266 -1.0434 -1.4936", "O 1.3780 4.2612 -1.4936", "O 3.9266 1.0434 -3.8110", "O 3.9266 6.3480 3.8110", "O 1.3780 -1.0434 -9.1156", "O 3.9266 4.2612 1.4936", "O 1.3780 1.0434 -6.7981", "O 1.4936 6.6826 1.0434", "O 3.8110 -1.3780 -6.3480", "O 3.8110 6.6826 -1.0434", "O 1.4936 -1.3780 -4.2612", "O 3.8110 3.9266 -4.2612", "O 1.4936 1.3780 -1.0434", "O 1.4936 3.9266 -6.3480", "O 3.8110 1.3780 1.0434"], "static_permittivity_in_r2SCAN_xx_yy_zz": [12.8, 12.8, 12.8], "supercells": {"small": {"atoms": 80, "nearest_image_Å": 10.6}, "main": {"atoms": 160, "nearest_image_Å": 15, "matrix": [[-1, 1, 0], [0, -1, 1], [1, 2, 1]], "k_point": [-0.02, -0.23, -0.25]}, "large": {"atoms": 320, "nearest_image_Å": 18.4}}}, "notes_on_the_results": {"notes_with_values_in_HSE06_unless_they_name_another_method": ["As the cell gives it, Al_Y–N_O would also take the charge -2 within 0.3 eV of the conduction band. That isn't counted, as those electrons may be the host's own, and so may those of any level as near to that band.", "As the cell gives it, Al_Y would also take the charge -2 within 0.3 eV of the conduction band. That isn't counted, as those electrons may be the host's own, and so may those of any level as near to that band.", "In HSE06 the host traps a hole by itself, 0.13 eV from the band's edge, so a further one that a defect holds no more than 0.05 eV deeper isn't counted."]}, "run_times": ["search of many r²SCAN relaxations, four at a time, in the small cell, 15 runs (80 atoms): 1,032 to 2,958 s each on 16 vCPUs (AMD EPYC).", "r²SCAN relaxation, in the main cell, 126 runs: 56 to 613 s each on 8 vCPUs (AMD EPYC, Intel Xeon).", "HSE06 band edges, in the primitive cell (40 atoms): 18 s on 32 vCPUs (AMD EPYC).", "r²SCAN band edges, in the primitive cell, 2 runs (40 atoms): 7 to 10 s each on 32 vCPUs (AMD EPYC).", "HSE06 relaxation, in the main cell, 64 runs: 6 to 42 s each on one H100.", "r²SCAN relaxation, in the large cell, 9 runs: 5 to 14 s each on one H100.", "PBE0 relaxation, in the main cell, 9 runs: 6 to 13 s each on one H100.", "PBE0 band edges, in the primitive cell (40 atoms): 13 s on 32 vCPUs (AMD EPYC)."]}